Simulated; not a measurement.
{"property": "formation energy and charge levels of a defect in a 2D semiconductor or insulator", "host": "monolayer WS₂ (2H)", "formula": "WS2", "defect": "Li on a site of W", "symbol": "Li_W", "series": ["Atoms on a site of W, in monolayer WS₂, with what is put in changing", "Monolayers with Li on the site of a cation, with the host changing"], "method": "Plane-wave PAW DFT in our DFT code, on a free-standing monolayer that repeats only in its plane, with no symmetry and no vibrations. r²SCAN+rVV10 made 67 rough relaxations in a cell of 48 sites at one k-point, from different sites, remade bonds, random moves and net spins, and from the lowest neutral shapes among 120 relaxations in a learned potential. The search had no starts from the learned potential PET-MAD. In 3,051 other cases its starts gave a neutral form over 0.1 eV (4% of a typical gap) below the other first starts' in 1.0%, and such a form of another defect in 2.4%. That test covered only neutral states. r²SCAN+rVV10 relaxed the lowest few at each charge in the main cell of 108 sites at Γ, and HSE06, which has no dispersion here, relaxed the lowest few of those, and each charge's shape at the next. r²SCAN+rVV10 also tried HSE06's lowest. rev-vdW-DF2 relaxed only r²SCAN+rVV10's lowest, or failing that HSE06's. Each of these three functionals has its own lattice, which is held. Forces were brought under 0.025 eV/Å. The charges from −2 to +2 were tried. The screened hybrid is a single point on HSE06's structure. It is r²SCAN with a share of exact exchange that follows the sheet's calculated screening, from 7% at short range to 100% at long range. Spin–orbit coupling is only in the values that name it, which are single points with any moment along the normal. Each listed charge's lowest state in the main cell was tested by our DFT code's search for lower electronic states. A charged cell is corrected to a lone defect by our own form of the dielectric-slab correction (after Komsa and others, Phys. Rev. X 4, 031044), with r²SCAN+rVV10's static polarisabilities and the far atoms' potentials.", "lab_check_and_known_error": "This kind missed its lab check for levels, sites and ionisation energies, and passed it for the type of doping. The levels were measured by tunnelling in Mo and W dichalcogenides on substrates, while these sheets are free, and are themselves uncertain by 0.1 to 0.35 eV. With spin–orbit shifts added, HSE06's one-electron levels missed 21 measured depths by 0.30 eV on average (14% of the gap, against a mark of 10%), mostly by being shallower, and ordered 87% of clearly different pairs rightly. Its charge transition levels missed 12 by 0.29 eV (15%), the screened hybrid's by 0.27 (14%), and both ordered only 55% rightly. HSE06 had the measured type of doping in 24 of 26 cases, and the site, shape or spin in 10 of 14, some of them measured on thicker crystals, and two hosts' ionisation energies missed by 3% on average. Before doubtful measurements were set aside those were 25 of 29, 10 of 15 and, for three hosts, 6%. No formation energy was checked against a measurement. In r²SCAN+rVV10, and mostly in Mo and W dichalcogenides, a cell about twice as large moved formation energies and levels by 0.02 eV on average (under 1% of the mean energy or gap), though a shallow carrier's can move by 0.2. In that functional VASP repeated 49 formation energies to 0.02 eV on average (0.7% of their mean size), and 99 levels to under 0.01 eV (0.3% of the gap). In 59 cases from across this kind, a search with three times the starts found an HSE06 state that was over 0.1 eV lower (4% of a typical gap) at 10 of 195 charges, by up to 0.85 eV, though at none in a Mo or W dichalcogenide.", "definitions": "A defect counts as named while its guests stay near their sites and no other atom leaves its own by most of a bond. Other defects of the same atoms, such as swaps, weren't searched in full. Charge transition levels are thermodynamic, between the lowest shapes and spins found at each charge, and include the weakly screened energy of charging a sheet in vacuum. Of the band gaps, only the screened hybrid's and G₀W₀'s have that energy too, so a level just beyond another method's edge (a negative depth) can be inside a free sheet's gap. The screened hybrid's depths can be a few tenths of an eV too large, as its gap is mostly wider than G₀W₀'s and lacks spin–orbit coupling. A substrate or a dielectric would narrow the gap, and make donors and acceptors shallower. A carrier spreads over the cell if its mean weight on the outer half of the atoms is over 60% of that on all. A charge that is only such a carrier isn't counted, and a method that doesn't hold a charge has no value for its levels. A defect that is positive at mid-gap acts as a donor, and one that is negative as an acceptor, while a neutral one may still be a deep trap. There two charges are given where a level lies within 0.1 eV, and a neutral defect's spread carrier counts as given up. The screening length is 2π times the in-plane polarisability. One-electron levels are Kohn–Sham eigenvalues above that method's valence band, aligned by the far atoms with no charge correction. They're among the ten bands on either side of the last filled one, less those that spread over the cell. Without spin or spin–orbit coupling each holds two electrons. HSE06's solid reservoirs have r²SCAN+rVV10's cells, which are scaled to its own minimum unless they hold layers, chains or molecules. In a limit that is rich in one of the host's elements, the monolayer sets the other's, and no further compound is considered. A method in which the monolayer is unstable against its elements has no such limits. Heights count from the bent sheet, and nearest atoms are in Å from the defect's middle, with z along the normal. Moments are Hirshfeld's. A small v is a vacancy.", "notes": ["Li_W(-1) has another spin within 0.05 eV in HSE06, so its spin is undecided.", "Li_W(-1) ended with other moments in r²SCAN+rVV10 with spin–orbit coupling than it started with.", "At the charge +2, r²SCAN+rVV10 didn't hold a further hole at the defect.", "In HSE06 the charge -2 is stable over less than 0.15 eV, which is within the method's error."], "host_values": {"lattice_constants_Å": {"HSE06": [3.159], "r²SCAN+rVV10": [3.17], "rev-vdW-DF2": [3.173]}, "bonds_in_HSE06_Å": {"W–S": [2.4]}, "band_gap_eV": {"HSE06": 2.36, "screened hybrid": 2.93, "r²SCAN+rVV10": 1.97, "rev-vdW-DF2": 1.86, "r²SCAN+rVV10 with spin–orbit coupling": 1.71, "G₀W₀ from r²SCAN, on HSE06's structure": 2.7}, "valence_band_from_the_vacuum_eV": {"HSE06": -6.11, "screened hybrid": -6.43, "r²SCAN+rVV10": -5.95, "rev-vdW-DF2": -5.93, "r²SCAN+rVV10 with spin–orbit coupling": -5.72}, "static_screening_length_in_r²SCAN+rVV10_Å": 37.7, "formation_energy_eV_per_formula_unit": {"HSE06": -2.74, "r²SCAN+rVV10": -2.55, "rev-vdW-DF2": -2.49}}, "formation_energy_when_neutral_eV": {"from bcc Li and bcc W": {"HSE06": 4.63, "r²SCAN+rVV10": 4.04, "rev-vdW-DF2": 3.94}, "on the two limits": "They are lower bounds, since a guest's own compounds with the host's elements may form first, which can raise them by several eV.", "W-rich, with Li from bcc Li": {"HSE06": 4.63, "r²SCAN+rVV10": 4.04, "rev-vdW-DF2": 3.94}, "S-rich, with Li from bcc Li": {"HSE06": 1.89, "r²SCAN+rVV10": 1.5, "rev-vdW-DF2": 1.45}}, "charge_with_the_Fermi_level_at_mid_gap": {"HSE06": "0 or -1", "screened hybrid": "0 or -1", "r²SCAN+rVV10": "0 or -1", "rev-vdW-DF2": "0 or -1"}, "charges_stable_within_the_gap": {"HSE06": [1, 0, -1, -2], "screened hybrid": [1, 0, -1, -2]}, "charge_transition_levels": [{"transition": "(+1/0)", "from_the_vacuum_eV": {"HSE06": -5.87, "screened hybrid": -5.88, "r²SCAN+rVV10": -5.85, "rev-vdW-DF2": -5.86, "r²SCAN+rVV10 with spin–orbit coupling": -5.85}, "above_the_valence_band_eV": {"HSE06": 0.25, "screened hybrid": 0.55, "r²SCAN+rVV10": 0.11, "rev-vdW-DF2": 0.07, "r²SCAN+rVV10 with spin–orbit coupling": -0.13}, "below_the_conduction_band_eV": {"HSE06": 2.11, "screened hybrid": 2.38, "r²SCAN+rVV10": 1.87, "rev-vdW-DF2": 1.8, "r²SCAN+rVV10 with spin–orbit coupling": 1.84}}, {"transition": "(0/-1)", "from_the_vacuum_eV": {"HSE06": -4.89, "screened hybrid": -4.91, "r²SCAN+rVV10": -4.91, "rev-vdW-DF2": -4.93, "r²SCAN+rVV10 with spin–orbit coupling": -4.86}, "above_the_valence_band_eV": {"HSE06": 1.22, "screened hybrid": 1.52, "r²SCAN+rVV10": 1.04, "rev-vdW-DF2": 1.0, "r²SCAN+rVV10 with spin–orbit coupling": 0.86}, "below_the_conduction_band_eV": {"HSE06": 1.14, "screened hybrid": 1.41, "r²SCAN+rVV10": 0.93, "rev-vdW-DF2": 0.87, "r²SCAN+rVV10 with spin–orbit coupling": 0.85}}, {"transition": "(-1/-2)", "from_the_vacuum_eV": {"HSE06": -3.8, "screened hybrid": -3.82, "r²SCAN+rVV10": -3.83, "rev-vdW-DF2": -3.91, "r²SCAN+rVV10 with spin–orbit coupling": -3.83}, "above_the_valence_band_eV": {"HSE06": 2.32, "screened hybrid": 2.61, "r²SCAN+rVV10": 2.13, "rev-vdW-DF2": 2.02, "r²SCAN+rVV10 with spin–orbit coupling": 1.89}, "below_the_conduction_band_eV": {"HSE06": 0.04, "screened hybrid": 0.32, "r²SCAN+rVV10": -0.15, "rev-vdW-DF2": -0.16, "r²SCAN+rVV10 with spin–orbit coupling": -0.18}}], "agreement_of_the_methods": "HSE06, r²SCAN+rVV10 and rev-vdW-DF2 agree on the sign of the formation energy from the elements, and span 0.69 eV, or 15% of the largest. HSE06, screened hybrid, r²SCAN+rVV10 and rev-vdW-DF2 agree on its charge at mid-gap, though a level lies close to there. From the vacuum, the 4 functionals' (+1/0) levels span 0.03 eV, or 1% of HSE06's gap. From the vacuum, the 4 functionals' (0/-1) levels span 0.04 eV, or 2% of HSE06's gap. From the vacuum, the 4 functionals' (-1/-2) levels span 0.11 eV, or 5% of HSE06's gap.", "states": [{"charge": 1, "method": "HSE06", "net_spin_μB": 0, "structure": "One Li lies on a site of W, with 6 S at 2.49 Å and 6 W at 3.22 Å.", "Bader_charges_e": ["Li +0.87"], "one_electron_levels_in_the_gap_eV": {"HSE06": ["0.84 (×2): empty, 60% on W, 38% on S", "1.43: empty, 55% on W, 43% on S"], "r²SCAN+rVV10 with spin–orbit coupling": ["0.23 (×2): empty", "0.43 (×2): empty", "0.80 (×2): empty"]}, "charge_correction_eV": 0.72, "nearest_atoms": ["Li 0.00 0.00 0.01", "S 1.68 -0.97 -1.55", "S 0.00 1.94 -1.55", "S -1.69 -0.97 -1.55", "S 1.68 -0.97 1.57", "S 0.00 1.95 1.57", "S -1.69 -0.97 1.57", "W 3.22 -0.07 0.01", "W 1.67 -2.75 0.01", "W 1.55 2.82 0.01", "W -1.55 2.82 0.01", "W -3.22 -0.07 0.01", "W -1.67 -2.75 0.01"]}, {"charge": 0, "method": "HSE06", "net_spin_μB": 1, "structure": "One Li lies on a site of W, with 6 S at 2.48 (×4) and 2.52 (×2) Å and 6 W at 3.21 (×4) and 3.23 (×2) Å.", "largest_moments_μB": ["W 0.27", "W 0.26", "W 0.11", "W 0.10"], "Bader_charges_e": ["Li +0.87"], "one_electron_levels_in_the_gap_eV": {"HSE06": ["0.42: up, filled, 60% on W, 38% on S", "1.03: up, empty, 58% on W, 40% on S", "1.43: up, empty, 54% on W, 43% on S", "1.08: down, empty, 59% on W, 39% on S", "1.15: down, empty, 61% on W, 37% on S", "1.71: down, empty, 56% on W, 41% on S"], "r²SCAN+rVV10 with spin–orbit coupling": ["0.20: filled", "0.50 (×2): empty", "0.67: empty", "0.84: empty", "1.05: empty"]}, "nearest_atoms": ["Li 0.00 0.00 0.00", "S 0.00 1.93 1.55", "S 0.01 1.93 -1.56", "S 1.67 -0.96 1.55", "S 1.67 -0.96 -1.56", "S -1.71 -0.98 1.56", "S -1.71 -0.98 -1.57", "W 1.68 -2.72 0.00", "W -1.52 2.82 0.00", "W 1.59 2.79 0.00", "W 3.21 -0.02 0.00", "W -1.68 -2.75 0.00", "W -3.23 -0.07 0.00"]}, {"charge": -1, "method": "HSE06", "net_spin_μB": 2, "structure": "One Li lies on a site of W, with 6 S at 2.49 (×5) and 2.50 Å and 6 W at 3.21 (×3) and 3.22 (×3) Å.", "largest_moments_μB": ["W 0.24", "W 0.24", "W 0.24", "W 0.24", "W 0.23", "W 0.23"], "Bader_charges_e": ["Li +0.88"], "one_electron_levels_in_the_gap_eV": {"HSE06": ["0.67 (×2): up, filled, 58% on W, 40% on S", "1.42: up, empty, 53% on W, 44% on S", "0.01 (×2): down, filled, 90% on S, 6% on W", "1.43 (×2): down, empty, 60% on W, 38% on S", "1.98: down, empty, 58% on W, 40% on S"], "r²SCAN+rVV10 with spin–orbit coupling": ["0.48 (×2): filled", "0.78 (×2): empty", "1.12 (×2): empty"]}, "charge_correction_eV": 0.82, "nearest_atoms": ["Li 0.00 0.00 0.00", "S 1.67 -0.97 -1.55", "S 1.67 -0.97 1.55", "S -0.01 1.95 1.55", "S -0.01 1.95 -1.55", "S -1.69 -0.97 1.55", "S -1.69 -0.97 -1.55", "W 3.20 -0.06 0.00", "W 1.65 -2.75 0.00", "W -1.56 2.81 0.00", "W 1.55 2.81 0.00", "W -3.22 -0.06 0.00", "W -1.67 -2.75 0.00"], "next_states_found": [{"higher_by_eV": {"HSE06": 0.02}, "net_spin_μB": 0, "structure": "One Li lies on a site of W, with 6 S at 2.46 (×2) and 2.50 (×4) Å and 6 W at 3.19 (×2) and 3.21 (×4) Å. Its moments are opposed (a broken-symmetry state), so this isn't a true gap between multiplets."}]}, {"charge": -2, "method": "HSE06", "net_spin_μB": 1, "structure": "One Li lies on a site of W, with 6 S at 2.47 (×4) and 2.50 (×2) Å and 6 W at 3.21 Å.", "largest_moments_μB": ["W 0.28", "W 0.28", "W 0.25", "W 0.25", "W -0.18", "W -0.18"], "Bader_charges_e": ["Li +0.88"], "one_electron_levels_in_the_gap_eV": {"HSE06": ["0.14: up, filled, 90% on S, 7% on W", "0.18: up, filled, 91% on S, 6% on W", "0.88: up, filled, 56% on W, 42% on S", "0.98: up, filled, 58% on W, 40% on S", "1.78: up, empty, 57% on W, 41% on S", "0.21 (×2): down, filled, 90% on S, 6% on W", "0.90: down, filled, 57% on W, 41% on S", "1.67: down, empty, 59% on W, 39% on S", "2.05: down, empty, 58% on W, 40% on S"], "r²SCAN+rVV10 with spin–orbit coupling": ["0.05 (×3): filled", "0.11: filled", "0.60: filled", "0.70: filled", "0.78: filled", "1.06: empty", "1.18: empty", "1.37: empty"]}, "charge_correction_eV": 3.24, "nearest_atoms": ["Li 0.00 0.00 0.00", "S 0.01 1.93 1.55", "S 1.67 -0.96 1.55", "S 0.01 1.93 -1.55", "S 1.67 -0.96 -1.55", "S -1.69 -0.97 -1.56", "S -1.69 -0.97 1.56", "W 3.21 -0.02 0.00", "W 1.59 2.79 0.00", "W -1.53 2.82 0.00", "W 1.68 -2.73 0.00", "W -3.21 -0.05 0.00", "W -1.65 -2.75 0.00"], "next_states_found": [{"higher_by_eV": {"HSE06": 0.12}, "net_spin_μB": 3, "structure": "One Li lies on a site of W, with 6 S at 2.47 Å and 6 W at 3.21 Å."}]}], "lowest_neutral_shapes_of_the_search": [{"method": "r²SCAN+rVV10, roughly, in the small cell", "above_the_lowest_eV": 0.0, "net_spin_μB": 1, "structure": "One Li lies on a site of W, with 6 S at 2.48 Å and 6 W at 3.19 (×4) and 3.23 (×2) Å."}, {"method": "r²SCAN+rVV10, roughly, in the small cell", "above_the_lowest_eV": 1.43, "net_spin_μB": 1, "structure": "One Li lies 0.49 Å sideways from a site of W, with 6 S at 2.35 Å and 4 W at 2.82 (×2), 3.26 and 3.29 Å. Of the host's atoms, these have drawn together: S–S from 3.13 to 2.12 Å."}], "run_times": ["r²SCAN+rVV10 single point in our DFT code (48 atoms): 13 s on 4 vCPUs (AMD EPYC).", "r²SCAN+rVV10 rough relaxations of the search, up to eight in turn, in our DFT code, 18 runs (48 atoms): 53 to 1,392 s each on 4 vCPUs (AMD EPYC, AMD EPYC 9755, Intel Xeon).", "relaxations with a learned potential, and not DFT (48 atoms): 7 s on one shared H100.", "r²SCAN+rVV10 single point in our DFT code, 6 runs (108 atoms): 21 to 185 s each on 16 vCPUs (AMD EPYC, AMD EPYC 9755, Intel Xeon 6975P-C, Intel Xeon Platinum 8488C).", "r²SCAN+rVV10 relaxation in our DFT code, 9 runs (108 atoms): 80 to 626 s each on 16 vCPUs (AMD EPYC 9755).", "HSE06 single point in our DFT code (108 atoms): 15 s on one H200.", "HSE06 relaxation in our DFT code, 8 runs (108 atoms): 14 to 28 s each on one H100.", "HSE06 search for a lower electronic state in our DFT code, 4 runs (108 atoms): 29 to 34 s each on one H100.", "r²SCAN+rVV10 search for a lower electronic state in our DFT code, 5 runs (108 atoms): 293 to 997 s each on 16 vCPUs (AMD EPYC 9755, Intel Xeon 6975P-C).", "screened hybrid single point in our DFT code (108 atoms): 20 s on one H200.", "screened hybrid single point with a search for a lower electronic state in our DFT code, 4 runs (108 atoms): 30 to 90 s each on one H100.", "rev-vdW-DF2 single point in our DFT code (108 atoms): 19 s on 16 vCPUs (AMD EPYC).", "rev-vdW-DF2 relaxation with a search for a lower electronic state in our DFT code, 4 runs (108 atoms): 81 to 238 s each on 16 vCPUs (AMD EPYC 9755).", "r²SCAN+rVV10 spin–orbit single point in our DFT code (108 atoms): 9 s on one H200.", "r²SCAN+rVV10 spin–orbit single point with a search for a lower electronic state in our DFT code, 4 runs (108 atoms): 16 to 177 s each on one H100."]}